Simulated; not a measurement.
{"formula": "C10H10N2", "space_group": "P2_1", "property": "orbital make-up of the electronic states", "method": {"name": "r²SCAN+rVV10, with Löwdin's projections of the states", "program": "our DFT code", "known_error": "In our tests on 61 crystals, our DFT code and VASP agreed within 0.05 eV on a centre and 1 point on a share nine times in ten, but another choice of orbitals often changes a share by 10 to 60% of itself, and typically moves a centre by 0.1 eV, or by 0.3 for an early metal's d and 0.7 for a metal's p."}, "notes": ["Our DFT code projects the states on free atoms' orbitals, made orthogonal by Löwdin's method, and our own script averages over energy, so counts and shares are approximate.", "A shell's centre is the mean energy of the middle 80% of its filled states, over all its element's atoms, and its marks are the means around their 10% and 90% points. Its count includes its share of the bonds, so a formally empty shell has one too.", "Energies are from the valence-band top, and states are counted down to −12 eV. A shell may have gaps between its marks, so its centre is a mean and needn't be a level. Weight in a distant band can pull a mark far out, and the centre too.", "The shares of the highest filled and the lowest empty state are means over any states that are degenerate with them. Those within 0.3 eV can differ, since a flatter band nearby can outweigh that state.", "The rest of the states lies in shells that aren't named, such as most elements' outer s, or in no orbital, as between the atoms.", "The remaining notes are on the crystal's structure and ground state.", "In a crystal of molecules, the gap in r²SCAN+rVV10 was typically 35 to 45% narrower than by G₀W₀ in our tests."], "caution": "Some of these results are doubtful; see the notes after them.", "values": {"filled_shells": {"C 2p": {"electrons_per_atom": 2.8, "centre_eV": -5.5, "lower_mark_eV": -9.7, "upper_mark_eV": -2.2}, "H 1s": {"electrons_per_atom": 0.7, "centre_eV": -6.02, "lower_mark_eV": -10.3, "upper_mark_eV": -3.2}, "N 2p": {"electrons_per_atom": 3.4, "centre_eV": -4.33, "lower_mark_eV": -8.1, "upper_mark_eV": -0.9}}, "shares_within_0.3_eV_of_the_valence_band_top_percent": {"C 2p": 44, "N 2p": 42, "H 1s": 11, "the rest": 3}, "shares_within_0.3_eV_of_the_conduction_band_bottom_percent": {"C 2p": 71, "N 2p": 20, "H 1s": 3, "the rest": 5}, "shares_of_the_highest_filled_state_percent": {"C 2p": 44, "N 2p": 43, "H 1s": 11, "the rest": 3}, "shares_of_the_lowest_empty_state_percent": {"C 2p": 69, "N 2p": 22, "H 1s": 3, "the rest": 6}}, "structure": {"cell": {"a": 5.416, "b": 8.501, "c": 8.684, "beta": 90.81}, "sites": [["C", "2a", 0.0208, 0, 0.4912], ["C", "2a", 0.05, 0.5423, 0.2359], ["C", "2a", 0.0947, 0.0691, 0.6328], ["C", "2a", 0.1383, 0.9628, 0.202], ["C", "2a", 0.164, 0.0227, 0.3644], ["C", "2a", 0.312, 0.1586, 0.6426], ["C", "2a", 0.3145, 0.0714, 0.115], ["C", "2a", 0.3322, 0.7436, 0.802], ["C", "2a", 0.3812, 0.1145, 0.3745], ["C", "2a", 0.4561, 0.1834, 0.5141], ["H", "2a", 0.0496, 0.4662, 0.8442], ["H", "2a", 0.1473, 0.4309, 0.5151], ["H", "2a", 0.2022, 0.8405, 0.196], ["H", "2a", 0.1826, 0.7453, 0.7167], ["H", "2a", 0.2166, 0.1753, 0.0697], ["H", "2a", 0.2538, 0.7182, 0.9143], ["H", "2a", 0.3663, 0.2101, 0.7522], ["H", "2a", 0.4112, 0.0145, 0.021], ["H", "2a", 0.3792, 0.7554, 0.4779], ["H", "2a", 0.421, 0.8595, 0.8049], ["N", "2a", 0.1714, 0.5168, 0.1295], ["N", "2a", 0.4927, 0.1216, 0.2348]], "relaxed_in": "r²SCAN+rVV10", "starting_structure": "a measured one from the Crystallography Open Database"}, "ground_state": {"method": "r²SCAN+rVV10", "program": "our DFT code", "energy_above_hull_meV_per_atom": 187, "magnetic_order": "none"}, "notes_on_the_results": {"notes": ["What a shell has below the lowest energy that is counted, as in the 2s bands of N, O and F, is left out, so its count can be short. That limit may run through a band here, so the marks and centres of H 1s may depend on it.", "The remaining notes are on the crystal's structure and ground state.", "Its volume ends 6% smaller than in the measured structure from which it began. The calculation leaves out thermal and zero-point expansion."]}, "run_times": {"this_property": ["Our DFT code, r²SCAN+rVV10 single point with density of states (44 atoms, 45 k-points, 490-point k-mesh for the density of states): 48 s on 16 vCPUs (AMD EPYC)."]}}